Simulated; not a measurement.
{"formula": "Ge4TeSe3", "space_group": "Pmn2_1", "property": "dielectric response", "method": {"name": "r²SCAN perturbation theory for the field, and r²SCAN+rVV10 finite displacements for the vibrations, at 0 K", "program": "dft", "known_error": "In our tests against measurements, in r²SCAN, electronic permittivities of main-group and closed-shell compounds were typically 4% too high (65 crystals)."}, "notes": ["In our tests on crystals that have gaps under 1.5 eV and no Pb or Bi, the electronic permittivity was up to 40% off.", "The indices and the reflectance, at normal incidence, hold well below the gap and above the vibrations, and the polarisability is by Clausius and Mossotti's relation. A single permittivity is a mean over directions, and the single index and the reflectance follow from the mean electronic permittivity. The principal indices are listed lowest first, and the birefringence is their spread.", "Tensors have x along a and y in the plane of a and b, and a Born tensor is that of the atom at its site's listed position, with a row for each direction of the field. An element's sites are numbered in the structure's order.", "The listed frequencies are harmonic, at Γ and transverse, with each degenerate set given once, and a negative one is imaginary. Stability away from Γ wasn't calculated.", "The values leave out spin–orbit coupling.", "The remaining notes are on the crystal's structure and ground state.", "Without spin–orbit coupling, a narrow gap in r²SCAN+rVV10 of a compound of Sb, Te, Hg or Tl can be too wide as well as too narrow."], "caution": "Some of these results are doubtful; see the notes after them.", "values": {"static_permittivity": null, "electronic_permittivity": 30.0, "ionic_permittivity": null, "refractive_index": 5.47, "principal_refractive_indices": [5.035, 5.156, 6.162], "birefringence": 1.127, "reflectance_below_the_gap": 0.478, "electronic_polarisability_Å3_per_formula_unit": 41.9, "static_permittivity_tensor": null, "electronic_permittivity_tensor": [[38.0, 0, 0], [0, 26.6, 0], [0, 0, 25.3]], "born_charges_e": [{"site": "Ge1", "mean": 4.97, "tensor": [[5.11, 0, 0], [0, 3.57, -0.82], [0, -0.68, 6.24]]}, {"site": "Ge2", "mean": 5.17, "tensor": [[5.18, 0, 0], [0, 6.82, -0.04], [0, -0.12, 3.52]]}, {"site": "Ge3", "mean": 4.02, "tensor": [[5.48, 0.03, -0.02], [-0.27, 3.03, -0.29], [-0.1, -0.6, 3.54]]}, {"site": "Te", "mean": -5.38, "tensor": [[-5.36, 0, 0], [0, -5.79, 0.33], [0, 0.38, -5.0]]}, {"site": "Se1", "mean": -4.5, "tensor": [[-5.53, 0, 0], [0, -3.86, 0.31], [0, 0.35, -4.11]]}, {"site": "Se2", "mean": -4.15, "tensor": [[-5.18, -0.48, 0.43], [-0.21, -3.4, 0.34], [0.14, 0.29, -3.86]]}], "infrared_active_frequencies_cm-1": [-59, 47, 48, 49, 64, 66, 69, 75, 80, 81, 87, 87, 92, 93, 99, 100, 104, 105, 107, 113, 122, 124, 125, 127, 128, 141, 144, 152, 154, 157, 159, 165, 166, 166, 170], "permittivity_that_each_adds": null, "other_optical_frequencies_cm-1": [-47, 49, 62, 73, 82, 86, 98, 131, 133, 157], "highest_polar_longitudinal_frequency_cm-1": 193}, "structure": {"cell": {"a": 11.43, "b": 5.817, "c": 5.823}, "sites": [["Ge", "2a", 0, 0.2087, 0], ["Ge", "2a", 0, 0.7597, 0.4687], ["Ge", "4b", 0.2452, 0.712, 0.9689], ["Te", "2a", 0, 0.2449, 0.5223], ["Se", "2a", 0, 0.7632, 0.0276], ["Se", "4b", 0.2495, 0.2698, 0.0242]], "relaxed_in": "r²SCAN+rVV10", "starting_structure": "a calculated one from the Alexandria database"}, "ground_state": {"method": "r²SCAN+rVV10", "program": "dft", "energy_above_hull_meV_per_atom": 69, "magnetic_order": "none"}, "notes_on_the_results": {"notes": ["The least direct gap is only 0.77 eV in r²SCAN+rVV10, whose gaps are usually too narrow, so the electronic permittivity and the figures that grow with it may be too large. In our tests r²SCAN's ε∞ was 7% above measurement in GaAs, but 29% in Cu₂O, whose band edge has d states.", "The static permittivity is too unsure to count as a result. A vibration at Γ is imaginary, at 59i cm⁻¹, so in r²SCAN+rVV10 the crystal would distort, unless zero-point motion or heat holds it. The ions' response holds only at a minimum. Moving the atoms along the vibration at 59i cm⁻¹ would lower the space group to Pc. From the electrons and the real vibrations alone, the static permittivity would be 114 along a, 59.0 along b and 54.6 along c, with a mean of 75.9. That leaves out a polar vibration that came out imaginary or at zero, so a real crystal's value may be far higher for a field along that vibration's dipole.", "The lowest optical vibration's kinetic energy is 71% Ge and 28% Se, and the highest one's 55% Ge and 44% Se.", "By site, the lowest vibration's kinetic energy is 33% Ge2, 31% Ge1 and 27% Se2."]}, "run_times": {"this_property": ["r²SCAN+rVV10 finite-difference Γ-point phonons with their ground state (16 atoms, 100 k-points): 5.5 min on 16 vCPUs (AMD EPYC).", "r²SCAN DFPT permittivity and Born charges with their ground state (16 atoms, 100 k-points, 800-point k-mesh for the density and further k-points of its own for the field's response): 52 s on one H100 GPU.", "Together these used 87 vCPU-minutes and 52 s of an H100."]}}